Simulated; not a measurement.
{"formula": "V5Pt", "space_group": "C2/m", "property": "plasma frequency and Fermi velocity", "method": {"name": "r²SCAN", "program": "The DFT code and BoltzTraP2 26.3.1", "known_error": "In our tests on 28 metals, its plasma frequencies missed the measured ones by 13% in the median and were mostly too high, most of all in the magnets Fe and FeSn, at 1.7 and 2.6 times the measured."}, "notes": ["BoltzTraP2 interpolated the bands from 1897 irreducible k-points. The sums over the Fermi surface are at 300 K, without spin–orbit coupling. The plasma frequency is Drude's, unscreened. All electrons are taken to have one mean free path λ, which isn't calculated. Correlations that make electrons heavier are left out."], "structure": {"cell": {"a": 9.394, "b": 3.056, "c": 5.924, "beta": 108.53}, "sites": [["V", "2a", 0, 0, 0], ["V", "4i", 0.3273, 0, 0.6714], ["V", "4i", 0.3321, 0, 0.1574], ["Pt", "2c", 0, 0, 0.5]], "relaxed_in": "r²SCAN", "starting_structure": "a calculated one from the Alexandria database"}, "values": {"plasma_frequency_eV": 4.62, "rms_fermi_velocity_1e5_m_per_s": 4.12, "resistivity_times_mean_free_path_1e-16_ohm_m2": 10.4, "lowest_plasma_frequency_eV": 4.11, "highest_plasma_frequency_eV": 4.94, "resistivity_times_mean_free_path_along_best_axis_1e-16_ohm_m2": 9.07, "resistivity_times_mean_free_path_along_worst_axis_1e-16_ohm_m2": 12.9}, "ground_state": {"method": "r²SCAN", "program": "dft", "energy_above_hull_meV_per_atom": 50, "magnetic_order": "none"}, "notes_on_the_results": {"notes": ["The plasma frequency is 4.94 eV along b, 4.78 at 4° from the normal to the ab plane and 4.11 at 4° from a, with a root mean square of 4.62. On their own k-mesh, these sums have 0.65 states per eV and atom at the Fermi level.", "The resistivity times λ is 9.07 × 10⁻¹⁶ Ω m² along b, 9.82 at 7° from the normal to the ab plane and 12.9 at 7° from a, with a harmonic mean of 10.4."]}, "run_times": {"this_property": ["r²SCAN single point with band energies (6 atoms, 600 k-points, bands at 262 k-points): 18 s on 4 vCPUs (AMD EPYC).", "r²SCAN single point with band energies, 4 runs (6 atoms, 600 k-points): from 7 s (bands at 320 k-points) to 19 s (bands at 1,897 k-points) on 16 vCPUs (AMD EPYC), summing to 48 s.", "BoltzTraP2, band interpolation and Boltzmann transport, 3 runs (6 atoms, 6 bands): from 5 s (262 irreducible k-points) to 13 s (1,897 irreducible k-points) on 4 vCPUs (AMD EPYC), summing to 23 s.", "Together these used 16 vCPU-minutes."]}}